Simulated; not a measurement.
{"material": "amorphous SiO₂/largely crystalline HfO₂ with an oxide layer of Ag", "family": "dipole layers between amorphous silica and largely crystalline hafnia", "design": {"dopant": "Ag", "codopant": null, "share": 50}, "added_cations_1e14_per_cm2": {"Ag": 7.26}, "method": "Learned potentials made this structure. NEP89 quenched the two films, and PET-MAD relaxed them, and then, with every mass set to 25 u, melted the middle of the stack at 5000 K, held it at 3200 K for 4.5 ps, cooled it to 1400 K in 9 ps and then to 100 K, and relaxed it. r²SCAN at 500 eV (PAW, Γ point, dipole correction) then relaxed it for up to 12 steps, towards 0.12 eV/Å. Atoms tagged 0 stayed where the potentials put them, and those tagged 2 moved as one body. The undoped stacks' and crystalline oxides' values were calculated beforehand in the DFT code, with the same PAW files. A threshold shift is the vacuum step of a blank, which is the same stack with a layer of HfO₂, less this stack's.", "check_against_measurements": "This method missed its check: for six elements, differences between mean shifts were 0.32 V off, where 0.25 was allowed and predicting no change gives 0.44. That supports a large change's direction, and not its size. The other quantities are unchecked. No measured shift was compared for Ag.", "limits": "There is no silicon channel, gate metal or fixed charge, and the layer was put at the interface by hand. The potentials have no explicit long-range electrostatics. PET-MAD's energies favour large dipoles more than r²SCAN's do, so it probably exaggerates differences between layers. The slab's free faces can set its gap. The melt's height is fixed by an assumed volume for each oxide, which the added thickness mostly repeats.", "note": "This is one small glass. Its step scatters from glass to glass by 0.6 to 1.2 V, depending on the layer, so only the mean of many is a prediction. A state's shares are as the DFT code divides it among the atoms, and another division would give other shares.", "zero_of_the_shifts": "The blank only adds HfO₂ to HfO₂, which should shift nothing, yet its vacuum step lies 0.26 ± 0.05 V from that of the stack with no layer, for an unknown cause. So the zero of these shifts is unsure by about that much, and those from the blank were mostly more negative than the measured ones.", "threshold_shift_of_all_cells_V": {"mean": -0.943, "standard_error": 0.082, "cells": 121, "mean_from_the_stack_with_no_layer": -0.669}, "r2SCAN": {"vacuum_step_hafnia_less_silica_eV": -0.018, "slab_gap_eV": 2.022, "highest_filled_state_shares": {"Si": 0.0, "O": 0.45, "Hf": 0.04, "Ag": 0.51}, "lowest_empty_state_shares": {"Si": 0.04, "O": 0.4, "Hf": 0.06, "Ag": 0.5}, "threshold_shift_V": -1.598, "largest_force_left_eV_per_angstrom": 0.083, "dopants": {"Ag": {"effective_coordination_number": 3.3, "oxygen_bond_angstrom": 2.313, "share_of_its_oxygens_on_Si": 0.46, "share_of_its_oxygens_on_Hf": 0.75}}, "Si_O_Si_bridges": 42, "oxygens_on_one_Si": 12, "O_O_bonds": 0}, "structure_from_the_learned_potentials": {"cell_angstrom": [10.5, 10.5, 28.0], "elements": "Si O Si O O O O O O Si O O O O Si Si O Si O Si O O O O Si O Si Si O O Si O O Si Si Si O O O Si O Si O O O Si Si Si Si O O O O O O O O O O O Si Si O O Si O O Si O O O O Hf O O O O O O O O O O O Hf Hf Hf O Hf O O O O O Hf Hf O O Hf O Hf O O O Hf O O O O Hf Hf O O Hf O O O O Hf Hf O O Hf Hf O O Hf O O Hf O O O Hf Hf O O O Hf O Hf O Hf O Ag O Ag Ag Ag O Ag O Ag O Ag Ag", "tags": "111010101100101011100001100001100000100110101101111001101110001000011100111121222112111212221112212122221211222122212111211211122111122112212222111111111111", "positions_angstrom": [[2.118, 0.108, 9.582], [7.945, 2.434, 12.418], [5.785, 5.108, 15.822], [9.895, 1.526, 5.934], [3.677, 2.864, 12.351], [2.95, 8.216, 5.212], [0.657, 0.768, 10.148], [3.954, 6.67, 8.637], [7.219, 1.863, 15.0], [8.468, 2.201, 13.992], [7.539, 0.433, 5.166], [5.524, 9.154, 5.137], [5.347, 6.302, 16.824], [8.316, 4.594, 7.578], [6.677, 9.002, 10.696], [4.426, 3.384, 8.46], [6.991, 5.782, 14.958], [7.213, 4.495, 8.741], [9.835, 3.021, 10.672], [0.412, 2.685, 6.477], [1.203, 8.597, 7.124], [1.874, 0.763, 8.102], [1.94, 2.366, 6.061], [7.294, 5.917, 9.497], [8.164, 6.282, 10.818], [10.326, 4.081, 5.912], [7.068, 9.426, 5.608], [8.041, 10.284, 8.207], [0.317, 2.795, 8.106], [5.414, 8.449, 9.805], [0.103, 4.6, 14.583], [9.375, 7.399, 7.158], [2.1, 6.208, 6.707], [9.219, 7.242, 5.54], [4.06, 9.236, 5.867], [2.875, 1.327, 6.912], [9.942, 6.1, 14.374], [3.12, 4.274, 8.132], [8.546, 5.795, 5.215], [8.362, 3.461, 11.217], [6.106, 9.85, 11.897], [1.636, 7.568, 5.934], [7.578, 7.726, 11.257], [5.764, 4.244, 8.107], [7.452, 3.321, 9.868], [3.234, 2.466, 10.878], [8.265, 1.59, 6.043], [4.128, 8.279, 8.875], [0.654, 6.993, 10.323], [4.505, 3.001, 10.017], [7.618, 9.967, 9.726], [0.289, 7.352, 5.007], [3.415, 0.221, 5.868], [9.751, 6.241, 10.586], [2.81, 9.114, 9.529], [9.588, 9.929, 7.871], [8.06, 4.956, 11.794], [1.859, 3.076, 10.294], [9.196, 0.745, 14.138], [7.849, 1.303, 7.622], [10.303, 8.498, 7.921], [2.657, 5.803, 8.181], [1.511, 6.042, 9.302], [7.112, 9.356, 7.24], [8.732, 4.411, 6.034], [4.313, 8.902, 7.418], [8.168, 8.371, 5.006], [0.483, 2.428, 9.699], [3.678, 9.29, 14.323], [0.142, 8.291, 9.469], [4.19, 2.051, 7.558], [7.878, 3.098, 5.541], [9.429, 1.597, 18.898], [7.695, 0.563, 19.35], [0.24, 5.73, 19.291], [9.43, 3.472, 14.266], [0.644, 4.179, 22.993], [4.058, 1.663, 15.103], [4.146, 4.179, 22.993], [0.645, 9.428, 22.994], [9.397, 1.77, 20.984], [4.297, 5.636, 19.411], [7.759, 8.708, 14.608], [7.646, 9.427, 22.993], [5.982, 9.95, 18.797], [0.395, 9.712, 17.33], [8.128, 10.352, 15.708], [4.147, 9.428, 22.993], [2.557, 1.606, 18.75], [5.896, 9.745, 21.174], [5.894, 1.772, 20.984], [9.397, 9.744, 21.173], [0.643, 0.393, 19.241], [0.606, 4.407, 16.099], [8.507, 6.98, 15.432], [2.395, 8.277, 22.564], [4.142, 6.988, 22.931], [6.35, 0.286, 16.919], [9.397, 3.028, 22.566], [0.399, 8.23, 18.574], [4.146, 5.613, 21.463], [7.648, 4.178, 22.994], [7.648, 6.986, 22.934], [4.147, 1.738, 22.94], [9.128, 7.262, 18.859], [2.395, 4.497, 21.175], [1.451, 4.415, 13.704], [3.172, 0.85, 10.599], [9.397, 4.492, 21.171], [5.896, 3.027, 22.567], [9.397, 8.277, 22.565], [4.744, 8.422, 18.394], [0.646, 6.986, 22.938], [4.147, 0.366, 21.468], [2.39, 7.023, 20.98], [4.19, 0.378, 19.373], [0.647, 1.737, 22.939], [4.072, 2.456, 17.761], [5.482, 2.142, 16.387], [2.526, 0.174, 15.122], [2.398, 1.775, 20.985], [9.485, 0.693, 17.049], [5.788, 6.686, 18.812], [2.396, 3.029, 22.568], [7.317, 8.357, 18.826], [0.978, 9.375, 15.404], [10.298, 4.437, 17.912], [5.897, 4.495, 21.175], [5.897, 7.021, 20.982], [3.012, 3.258, 14.139], [7.596, 5.818, 19.363], [4.56, 4.366, 14.988], [9.078, 6.111, 17.165], [7.647, 0.363, 21.466], [0.645, 5.614, 21.464], [8.722, 3.302, 18.298], [1.747, 1.626, 14.048], [7.646, 1.736, 22.936], [0.647, 0.365, 21.467], [9.088, 8.714, 16.686], [7.648, 5.612, 21.464], [9.399, 7.02, 20.982], [5.896, 8.278, 22.563], [2.397, 9.749, 21.176], [5.881, 1.493, 11.636], [1.398, 7.426, 11.655], [6.348, 3.352, 19.111], [5.759, 8.987, 13.982], [0.377, 0.499, 12.556], [6.356, 3.888, 16.751], [3.129, 8.683, 12.282], [0.881, 2.832, 18.545], [0.685, 8.164, 13.603], [2.21, 0.373, 17.127], [4.194, 8.155, 16.156], [2.598, 7.82, 18.844]]}, "structure_after_r2SCAN": {"cell_angstrom": [10.5, 10.5, 28.0], "elements": "Si O Si O O O O O O Si O O O O Si Si O Si O Si O O O O Si O Si Si O O Si O O Si Si Si O O O Si O Si O O O Si Si Si Si O O O O O O O O O O O Si Si O O Si O O Si O O O O Hf O O O O O O O O O O O Hf Hf Hf O Hf O O O O O Hf Hf O O Hf O Hf O O O Hf O O O O Hf Hf O O Hf O O O O Hf Hf O O Hf Hf O O Hf O O Hf O O O Hf Hf O O O Hf O Hf O Hf O Ag O Ag Ag Ag O Ag O Ag O Ag Ag", "tags": "111010101100101011100001100001100000100110101101111001101110001000011100111121222112111212221112212122221211222122212111211211122111122112212222111111111111", "positions_angstrom": [[2.125, 0.107, 9.576], [7.868, 2.327, 12.35], [5.707, 4.956, 15.718], [9.895, 1.526, 5.934], [3.616, 2.782, 12.378], [2.95, 8.216, 5.212], [0.663, 0.733, 10.14], [3.954, 6.67, 8.637], [7.129, 1.737, 14.883], [8.4, 2.068, 13.896], [7.539, 0.433, 5.166], [5.524, 9.154, 5.137], [5.313, 6.173, 16.708], [8.316, 4.594, 7.578], [6.681, 8.988, 10.708], [4.426, 3.384, 8.46], [6.936, 5.584, 14.849], [7.214, 4.48, 8.739], [9.806, 2.954, 10.67], [0.412, 2.685, 6.477], [1.203, 8.597, 7.124], [1.874, 0.763, 8.102], [1.94, 2.366, 6.061], [7.315, 5.902, 9.49], [8.169, 6.241, 10.827], [10.326, 4.081, 5.912], [7.068, 9.426, 5.608], [8.041, 10.284, 8.207], [0.317, 2.795, 8.106], [5.42, 8.447, 9.796], [0.065, 4.452, 14.426], [9.375, 7.399, 7.158], [2.1, 6.208, 6.707], [9.219, 7.242, 5.54], [4.06, 9.236, 5.867], [2.875, 1.327, 6.912], [9.903, 5.947, 14.261], [3.12, 4.274, 8.132], [8.546, 5.795, 5.215], [8.306, 3.376, 11.188], [6.059, 9.758, 11.931], [1.636, 7.568, 5.934], [7.58, 7.696, 11.242], [5.764, 4.244, 8.107], [7.449, 3.284, 9.814], [3.254, 2.449, 10.866], [8.265, 1.59, 6.043], [4.137, 8.273, 8.87], [0.659, 6.967, 10.319], [4.494, 3.024, 10.017], [7.615, 9.946, 9.724], [0.289, 7.352, 5.007], [3.415, 0.221, 5.868], [9.766, 6.226, 10.642], [2.809, 9.102, 9.516], [9.588, 9.929, 7.871], [8.042, 4.888, 11.764], [1.856, 3.033, 10.295], [9.107, 0.598, 14.045], [7.849, 1.303, 7.622], [10.303, 8.498, 7.921], [2.657, 5.803, 8.181], [1.491, 6.024, 9.278], [7.112, 9.356, 7.24], [8.732, 4.411, 6.034], [4.313, 8.902, 7.418], [8.168, 8.371, 5.006], [0.475, 2.401, 9.704], [3.568, 9.074, 14.232], [0.128, 8.263, 9.464], [4.19, 2.051, 7.558], [7.878, 3.098, 5.541], [9.386, 1.426, 18.774], [7.641, 0.384, 19.229], [0.171, 5.496, 19.15], [9.374, 3.319, 14.22], [0.586, 3.98, 22.872], [4.074, 1.479, 14.924], [4.087, 3.98, 22.872], [0.587, 9.229, 22.873], [9.339, 1.57, 20.863], [4.235, 5.434, 19.285], [7.666, 8.527, 14.498], [7.587, 9.228, 22.872], [5.947, 9.754, 18.7], [0.336, 9.512, 17.221], [8.064, 10.163, 15.601], [4.088, 9.228, 22.872], [2.5, 1.389, 18.647], [5.838, 9.546, 21.053], [5.836, 1.573, 20.863], [9.338, 9.545, 21.052], [0.578, 0.194, 19.114], [0.709, 4.225, 15.901], [8.459, 6.787, 15.314], [2.337, 8.078, 22.443], [4.084, 6.788, 22.81], [6.295, 0.097, 16.808], [9.338, 2.829, 22.445], [0.322, 8.019, 18.452], [4.088, 5.413, 21.342], [7.59, 3.979, 22.873], [7.59, 6.787, 22.813], [4.089, 1.539, 22.819], [9.061, 7.02, 18.744], [2.337, 4.298, 21.054], [1.343, 4.26, 13.452], [3.201, 0.834, 10.569], [9.338, 4.293, 21.05], [5.838, 2.828, 22.446], [9.338, 8.078, 22.444], [4.676, 8.23, 18.358], [0.588, 6.787, 22.816], [4.089, 0.166, 21.347], [2.332, 6.824, 20.859], [4.146, 0.202, 19.245], [0.588, 1.538, 22.818], [3.938, 2.264, 17.58], [5.42, 1.952, 16.308], [2.487, 0.018, 15.043], [2.339, 1.576, 20.864], [9.413, 0.48, 16.953], [5.723, 6.481, 18.704], [2.338, 2.83, 22.447], [7.278, 8.159, 18.693], [0.918, 9.23, 15.272], [10.311, 4.239, 17.726], [5.839, 4.296, 21.054], [5.838, 6.821, 20.861], [2.86, 3.177, 14.14], [7.535, 5.601, 19.234], [4.435, 4.281, 14.904], [9.058, 5.899, 17.015], [7.589, 0.163, 21.345], [0.587, 5.415, 21.343], [8.72, 3.12, 18.096], [1.655, 1.52, 14.08], [7.588, 1.537, 22.815], [0.589, 0.166, 21.346], [9.048, 8.523, 16.521], [7.59, 5.412, 21.343], [9.341, 6.821, 20.861], [5.838, 8.078, 22.442], [2.339, 9.55, 21.055], [5.425, 1.081, 12.902], [1.494, 7.411, 11.592], [6.4, 3.152, 19.002], [5.637, 8.718, 14.069], [0.321, 0.365, 12.525], [6.241, 3.717, 16.652], [3.363, 8.834, 12.003], [0.838, 2.629, 18.404], [0.882, 8.152, 13.456], [2.157, 0.158, 17.026], [3.958, 7.983, 16.188], [2.5, 7.646, 18.716]]}, "run_times": ["melt and quench of 2 cells with the learned potential PET-MAD, 64 runs (156 atoms): 2,082 to 5,046 s each on 4 vCPUs (AMD EPYC, Intel Xeon).", "r²SCAN relaxation, 124 runs (156 atoms): 103 to 966 s each on 16 vCPUs (AMD EPYC, Intel Xeon).", "HSE06 single point, 4 runs (156 atoms): 426 to 676 s each on 16 vCPUs (AMD EPYC, Intel Xeon)."]}